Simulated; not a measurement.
{"material": "amorphous Al₀.₉Ta₀.₁O₁.₆ on monolayer MoS₂", "family": "amorphous insulators on monolayer channels", "design": {"channel": "MoS2", "host": "Al", "guest": "Ta", "share": 0.1, "nitrogen": 0}, "what": "one periodic stack of amorphous Al₀.₉Ta₀.₁O₁.₆ and monolayer MoS₂, with two interfaces", "formula": "Al45Mo12Ta5H8O84S24", "method": "A stack is periodic, with one perfect trigonal prismatic sheet of 12 formula units between the two faces of a film of the insulator. The film was melted and quenched alone by the learned potential PET-MAD, with every mass set to 25 u, and four hydrogens on each face, which extra anions balance (two H₂O in an oxide). Restraints kept it within 21 Å, the anions apart, and each hydrogen on an anion near its face. That potential, with D3's dispersion, laid the sheet on the film and set the stack's height. Then r²SCAN+rVV10 relaxed its atoms for up to about eight steps at Γ, and r²SCAN at one other k-point lined up the sheet and the film's middle by the potentials at their atoms. The insulator's edges are medians over 6 cells of the glass alone, which PET-MAD quenched and r²SCAN relaxed. They are from PBE0 with 1/ε∞ of exact exchange, in one snapshot of PET-MAD's zero-point and 300 K vibrations. The sheet is cut from the 2H crystal, as r²SCAN+rVV10 relaxes that. Its edges are the free sheet's in HSE06, each moved as spin–orbit coupling moves r²SCAN's. The code is our DFT code, but for the crystal, the spin–orbit shifts and the glass's ε∞, which are VASP's.", "check_against_measurements": {"summary": "This method failed its check, against 20 barriers for holes by photoemission on MoS₂ and WS₂ of one or more layers. A change of insulator was 1.31 eV off (root mean square), where 0.5 was allowed and predicting no change gives 1.28. The values were 1.0 eV off, and the worst, one each of TiO₂ and ZnO, 2.5 eV. Three changes of channel on silica were 0.95 eV off, against 0.57. Six conduction edges by internal photoemission were from 0.4 eV too low to 1.4 eV too high. These figures are from before hydrogen was tethered to the anions in the melt. The channel's gap, which the barrier for electrons subtracts, is unchecked, as are the density, the permittivity and the bonds.", "properties": {}}, "caveats": ["The barriers rest on the dipoles of the film's faces, which the potential and the assumed amount of hydrogen set, and the standard errors leave that out. The potential feels no long-range field, and nothing keeps a film unpolarised. So a stack's barriers are for the film's middle, between faces whose own can differ by 2 eV. An insulator that is grown on a sheet may meet it quite differently, and its screening of the sheet's gap isn't included.", "A stack has a gap if r²SCAN gives it over 0.3 eV at its one k-point. The others are averaged in, and the mean is unsound if they are the majority.", "By our own rule, a cell is partly crystallised if its cations' strongest Bragg peak is over half a perfect crystal's. Glassy ones have 0.15 to 0.4 of it, and some lie between.", "The hybrid's gaps of these glasses can miss those of real films by about 2 eV either way. Silica's is 9.9 eV against a measured 8.9 (Afanas'ev and Stesmans, 2000).", "The quick quench leaves defects in some films, such as molecules of water, or silicon with under four anions."], "against_photoemission": "This very pair wasn't compared. In the check's Al₂O₃ on monolayer MoS₂, the insulator's conduction edge over the channel's valence edge is 0.31 eV above one group's measured value, and the barrier for holes is 0.61 eV below one group's measured value. In the check's Al₂O₃ on multilayer MoS₂, the barrier for holes is within 0.1 eV of the median of 2 series of measurements (whose values span 0.0 eV). This design may miss by another amount.", "this_stack": {"electron_barrier_ev": 2.335, "hole_barrier_ev": 2.733, "r2scan_gap_at_one_k_point_ev": 2.133}, "mean_of_all_stacks": {"electron_barrier_ev": 2.095, "hole_barrier_ev": 2.972, "percent_with_a_gap": 100.0}, "partly_crystallised": false, "strongest_bragg_peak_of_the_cations": 0.226, "closest_pair_across_without_hydrogen": {"atoms": "S–O", "angstrom": 2.99}, "hydrogens_on_no_anion": 0, "oxygens_with_two_or_more_hydrogens": 2, "quench_ps": 13.8, "structure_from_learned_potential": {"lattice_angstrom": [[11.0, 0.0, 0.0], [-5.5, 9.526, 0.0], [0.0, 0.0, 27.162]], "sites_fractional": [["Mo", 0.1553, 0.6632, 0.0622], ["S", 0.8205, 0.3297, 0.0052], ["S", 0.8203, 0.3287, 0.1196], ["Mo", 0.3219, 0.997, 0.0623], ["S", 0.9872, 0.6627, 0.0052], ["S", 0.9892, 0.6645, 0.1189], ["Mo", 0.1548, 0.1634, 0.0622], ["S", 0.8202, 0.829, 0.0053], ["S", 0.8222, 0.8313, 0.1198], ["Mo", 0.3212, 0.4961, 0.0626], ["S", 0.9879, 0.1626, 0.005], ["S", 0.9878, 0.1629, 0.1194], ["Mo", 0.4881, 0.83, 0.0626], ["S", 0.1549, 0.4962, 0.005], ["S", 0.1544, 0.4964, 0.1195], ["Mo", 0.4861, 0.3281, 0.0628], ["S", 0.1554, 0.9972, 0.005], ["S", 0.1551, 0.9973, 0.1193], ["Mo", 0.6541, 0.6634, 0.0633], ["S", 0.3214, 0.3303, 0.0053], ["S", 0.3201, 0.3295, 0.1197], ["Mo", 0.8211, 0.9963, 0.0622], ["S", 0.4882, 0.6631, 0.0057], ["S", 0.487, 0.6633, 0.1201], ["Mo", 0.654, 0.1625, 0.0622], ["S", 0.3221, 0.8303, 0.0051], ["S", 0.3214, 0.8305, 0.1195], ["Mo", 0.8206, 0.4956, 0.0628], ["S", 0.4882, 0.1635, 0.0051], ["S", 0.4879, 0.1626, 0.1198], ["Mo", 0.988, 0.8307, 0.0622], ["S", 0.6528, 0.4961, 0.0072], ["S", 0.6529, 0.4948, 0.1198], ["Mo", 0.9874, 0.3291, 0.0623], ["S", 0.6544, 0.996, 0.0052], ["S", 0.655, 0.9969, 0.1195], ["O", 0.79, 0.9453, 0.4051], ["O", 0.4828, 0.8725, 0.3946], ["O", 0.1489, 0.1981, 0.8576], ["Al", 0.8775, 0.7969, 0.7985], ["Al", 0.0627, 0.4567, 0.7123], ["O", 0.3019, 0.1857, 0.4628], ["Al", 0.5989, 0.8105, 0.4082], ["O", 0.3607, 0.1395, 0.8239], ["O", 0.204, 0.9258, 0.5325], ["Al", 0.8361, 0.2648, 0.6109], ["O", 0.8636, 0.9363, 0.5224], ["Al", 0.5261, 0.2539, 0.8], ["O", 0.6776, 0.4676, 0.7247], ["O", 0.0868, 0.5731, 0.3298], ["Al", 0.6341, 0.2604, 0.3686], ["O", 0.9679, 0.5878, 0.6905], ["O", 0.2647, 0.8738, 0.3429], ["Ta", 0.2176, 0.0171, 0.7821], ["O", 0.5659, 0.9722, 0.7958], ["O", 0.8349, 0.1672, 0.839], ["O", 0.2086, 0.0387, 0.2888], ["O", 0.0337, 0.9756, 0.449], ["Al", 0.6526, 0.5715, 0.3781], ["O", 0.8016, 0.3984, 0.4695], ["O", 0.516, 0.1619, 0.3228], ["Al", 0.8056, 0.6963, 0.2691], ["Al", 0.9186, 0.5778, 0.3344], ["Al", 0.1365, 0.299, 0.5943], ["Al", 0.5422, 0.083, 0.5477], ["O", 0.2733, 0.6092, 0.4056], ["O", 0.9502, 0.3145, 0.669], ["Al", 0.592, 0.6155, 0.4939], ["O", 0.5793, 0.7663, 0.47], ["Ta", 0.8594, 0.9826, 0.3347], ["O", 0.3177, 0.7385, 0.5414], ["O", 0.5255, 0.1739, 0.742], ["Al", 0.4531, 0.9773, 0.4361], ["O", 0.2438, 0.0739, 0.6185], ["O", 0.6766, 0.9087, 0.3148], ["Al", 0.1485, 0.4909, 0.4463], ["O", 0.1407, 0.7202, 0.6111], ["O", 0.8141, 0.3881, 0.3356], ["O", 0.7252, 0.1785, 0.5575], ["O", 0.5614, 0.6679, 0.3647], ["O", 0.7441, 0.1922, 0.3939], ["O", 0.9292, 0.4409, 0.7612], ["O", 0.7248, 0.5153, 0.9018], ["Al", 0.8047, 0.0639, 0.5464], ["Al", 0.5431, 0.5097, 0.7484], ["O", 0.1779, 0.1103, 0.7294], ["Al", 0.7117, 0.4814, 0.8412], ["O", 0.2665, 0.897, 0.449], ["Al", 0.1557, 0.891, 0.5974], ["Al", 0.259, 0.6597, 0.604], ["O", 0.1679, 0.2423, 0.6535], ["O", 0.0565, 0.8793, 0.6604], ["Al", 0.8273, 0.2801, 0.7911], ["Al", 0.9309, 0.789, 0.4186], ["O", 0.7413, 0.6807, 0.4287], ["Al", 0.8934, 0.0069, 0.4616], ["O", 0.791, 0.6276, 0.2108], ["Al", 0.5615, 0.9402, 0.6295], ["O", 0.724, 0.0955, 0.6484], ["O", 0.7842, 0.8801, 0.8085], ["O", 0.8586, 0.4398, 0.6028], ["Ta", 0.9255, 0.6194, 0.626], ["O", 0.2253, 0.601, 0.6894], ["O", 0.2508, 0.2642, 0.5556], ["Al", 0.3481, 0.0401, 0.3159], ["O", 0.8429, 0.6182, 0.8086], ["Al", 0.1117, 0.06, 0.6653], ["O", 0.5137, 0.9681, 0.4963], ["O", 0.9406, 0.1758, 0.3308], ["Al", 0.9292, 0.5705, 0.459], ["O", 0.1376, 0.3632, 0.743], ["O", 0.5482, 0.4297, 0.8079], ["O", 0.4917, 0.8874, 0.6952], ["Al", 0.5452, 0.3065, 0.6996], ["O", 0.4857, 0.2116, 0.5381], ["O", 0.0566, 0.8982, 0.8143], ["Al", 0.4908, 0.2939, 0.4474], ["O", 0.5129, 0.1558, 0.4255], ["O", 0.4773, 0.6265, 0.5395], ["Ta", 0.4077, 0.2441, 0.594], ["O", 0.622, 0.6739, 0.2609], ["O", 0.899, 0.8961, 0.278], ["Ta", 0.2663, 0.7026, 0.3494], ["O", 0.1876, 0.3875, 0.4807], ["O", 0.4383, 0.7095, 0.6295], ["O", 0.9514, 0.6427, 0.3971], ["Al", 0.5478, 0.7311, 0.306], ["O", 0.9712, 0.489, 0.2181], ["Al", 0.2096, 0.7771, 0.5023], ["O", 0.4123, 0.3496, 0.7196], ["O", 0.8687, 0.7488, 0.7365], ["Al", 0.0548, 0.8915, 0.304], ["Al", 0.7353, 0.003, 0.8003], ["O", 0.5019, 0.6329, 0.7294], ["Al", 0.2311, 0.2987, 0.7152], ["O", 0.4481, 0.984, 0.5993], ["Al", 0.504, 0.8025, 0.5246], ["O", 0.9651, 0.7396, 0.4809], ["O", 0.9832, 0.716, 0.287], ["O", 0.5344, 0.2491, 0.6413], ["Al", 0.8807, 0.8213, 0.6792], ["O", 0.5846, 0.3914, 0.3927], ["O", 0.9543, 0.2022, 0.5823], ["O", 0.9181, 0.0034, 0.6792], ["O", 0.4601, 0.4291, 0.6131], ["O", 0.8525, 0.1348, 0.4821], ["Al", 0.4078, 0.696, 0.697], ["O", 0.8125, 0.1381, 0.7516], ["Al", 0.8623, 0.1336, 0.6899], ["Al", 0.2963, 0.3277, 0.4939], ["O", 0.7199, 0.6263, 0.5316], ["Al", 0.8325, 0.2658, 0.4506], ["O", 0.2307, 0.4848, 0.5964], ["O", 0.9942, 0.3696, 0.4142], ["O", 0.2941, 0.9182, 0.7553], ["O", 0.7874, 0.6637, 0.6457], ["O", 0.9747, 0.7801, 0.5782], ["O", 0.4784, 0.4348, 0.4765], ["Al", 0.9009, 0.3001, 0.3581], ["O", 0.0976, 0.6012, 0.4793], ["Al", 0.1967, 0.0036, 0.4739], ["O", 0.6992, 0.3153, 0.8215], ["Al", 0.8744, 0.7773, 0.529], ["O", 0.379, 0.698, 0.299], ["Al", 0.423, 0.5571, 0.5962], ["O", 0.7549, 0.5983, 0.3259], ["O", 0.9741, 0.8956, 0.3619], ["Al", 0.4791, 0.9842, 0.7454], ["Al", 0.8626, 0.5707, 0.7435], ["O", 0.6383, 0.913, 0.5707], ["H", 0.8743, 0.6322, 0.1978], ["H", 0.0241, 0.5618, 0.2419], ["H", 0.5915, 0.6491, 0.2274], ["H", 0.8746, 0.4583, 0.226], ["H", 0.242, 0.2302, 0.8702], ["H", 0.6513, 0.4711, 0.9256], ["H", 0.1498, 0.2816, 0.8465], ["H", 0.8128, 0.1734, 0.8729]]}, "structure_after_r2scan": {"lattice_angstrom": [[11.0, 0.0, 0.0], [-5.5, 9.526, 0.0], [0.0, 0.0, 27.162]], "sites_fractional": [["Mo", 0.12, 0.6189, 0.0681], ["S", 0.7864, 0.2858, 0.011], ["S", 0.7861, 0.2856, 0.126], ["Mo", 0.2861, 0.952, 0.0685], ["S", 0.953, 0.619, 0.0108], ["S", 0.9546, 0.6197, 0.1253], ["Mo", 0.1194, 0.1188, 0.0686], ["S", 0.786, 0.7854, 0.011], ["S", 0.7867, 0.7867, 0.126], ["Mo", 0.2864, 0.4522, 0.0686], ["S", 0.953, 0.1192, 0.011], ["S", 0.9528, 0.119, 0.126], ["Mo", 0.4531, 0.7858, 0.0686], ["S", 0.1199, 0.4519, 0.0109], ["S", 0.1199, 0.4526, 0.1259], ["Mo", 0.4521, 0.2847, 0.0685], ["S", 0.1195, 0.9523, 0.011], ["S", 0.1192, 0.9519, 0.1261], ["Mo", 0.6199, 0.6194, 0.0688], ["S", 0.2859, 0.2853, 0.011], ["S", 0.2859, 0.2853, 0.1261], ["Mo", 0.7862, 0.9523, 0.0683], ["S", 0.4533, 0.6192, 0.0113], ["S", 0.453, 0.619, 0.1263], ["Mo", 0.6196, 0.1191, 0.0685], ["S", 0.2868, 0.7859, 0.0109], ["S", 0.286, 0.7853, 0.126], ["Mo", 0.7867, 0.4525, 0.0686], ["S", 0.4526, 0.1185, 0.011], ["S", 0.4527, 0.1185, 0.1261], ["Mo", 0.9527, 0.7855, 0.0684], ["S", 0.6188, 0.4518, 0.0118], ["S", 0.6187, 0.4512, 0.1259], ["Mo", 0.953, 0.2859, 0.0686], ["S", 0.6194, 0.9524, 0.011], ["S", 0.6198, 0.9526, 0.126], ["O", 0.7973, 0.9566, 0.4034], ["O", 0.4915, 0.8839, 0.3934], ["O", 0.1932, 0.2223, 0.8153], ["Al", 0.894, 0.8149, 0.7972], ["Al", 0.07, 0.4772, 0.7073], ["O", 0.3089, 0.1949, 0.4616], ["Al", 0.6072, 0.8216, 0.4069], ["O", 0.3799, 0.1499, 0.8252], ["O", 0.2136, 0.9368, 0.5314], ["Al", 0.8447, 0.2784, 0.6084], ["O", 0.8718, 0.9488, 0.52], ["Al", 0.5416, 0.2687, 0.8009], ["O", 0.688, 0.4864, 0.7243], ["O", 0.0967, 0.5851, 0.3285], ["Al", 0.6428, 0.2721, 0.3668], ["O", 0.9766, 0.5985, 0.6878], ["O", 0.2771, 0.888, 0.3425], ["Ta", 0.2312, 0.0417, 0.7824], ["O", 0.5812, 0.9929, 0.7938], ["O", 0.8544, 0.1875, 0.8366], ["O", 0.217, 0.0518, 0.2883], ["O", 0.0421, 0.9884, 0.4467], ["Al", 0.6597, 0.5826, 0.3766], ["O", 0.8151, 0.4141, 0.4683], ["O", 0.5253, 0.1741, 0.3207], ["Al", 0.8125, 0.7045, 0.2673], ["Al", 0.928, 0.5917, 0.3329], ["Al", 0.1467, 0.3121, 0.5926], ["Al", 0.551, 0.0949, 0.5464], ["O", 0.2833, 0.6201, 0.4044], ["O", 0.958, 0.3305, 0.6659], ["Al", 0.6004, 0.6261, 0.4917], ["O", 0.5865, 0.7776, 0.4688], ["Ta", 0.866, 0.9946, 0.3328], ["O", 0.329, 0.7507, 0.5436], ["O", 0.5426, 0.1943, 0.7419], ["Al", 0.4609, 0.9881, 0.4348], ["O", 0.2542, 0.0862, 0.6169], ["O", 0.6829, 0.9193, 0.3134], ["Al", 0.1588, 0.5035, 0.4455], ["O", 0.1447, 0.7304, 0.6087], ["O", 0.8245, 0.4004, 0.3333], ["O", 0.7343, 0.1906, 0.5554], ["O", 0.569, 0.6793, 0.3632], ["O", 0.7542, 0.2072, 0.3927], ["O", 0.9415, 0.4599, 0.7594], ["O", 0.7373, 0.5339, 0.9024], ["Al", 0.8138, 0.0764, 0.5444], ["Al", 0.5508, 0.5226, 0.7496], ["O", 0.1889, 0.125, 0.7263], ["Al", 0.7249, 0.4993, 0.842], ["O", 0.2753, 0.9064, 0.4482], ["Al", 0.1623, 0.903, 0.5959], ["Al", 0.2656, 0.6693, 0.6091], ["O", 0.1775, 0.2556, 0.6516], ["O", 0.0664, 0.8928, 0.6581], ["Al", 0.8406, 0.2992, 0.7889], ["Al", 0.9373, 0.8009, 0.4167], ["O", 0.747, 0.6917, 0.4272], ["Al", 0.9028, 0.0206, 0.4595], ["O", 0.7869, 0.6131, 0.2132], ["Al", 0.5726, 0.9535, 0.6282], ["O", 0.7347, 0.1084, 0.6467], ["O", 0.8036, 0.9025, 0.8062], ["O", 0.8643, 0.4521, 0.6002], ["Ta", 0.9313, 0.6321, 0.6232], ["O", 0.2367, 0.6231, 0.6823], ["O", 0.2615, 0.2765, 0.5545], ["Al", 0.3566, 0.0528, 0.3149], ["O", 0.8526, 0.6352, 0.8078], ["Al", 0.1235, 0.074, 0.6635], ["O", 0.5196, 0.978, 0.4954], ["O", 0.9487, 0.1886, 0.3291], ["Al", 0.9422, 0.586, 0.4577], ["O", 0.1491, 0.3863, 0.7374], ["O", 0.5605, 0.4439, 0.8083], ["O", 0.5017, 0.9022, 0.6945], ["Al", 0.5569, 0.3244, 0.6991], ["O", 0.496, 0.2242, 0.5372], ["O", 0.0721, 0.9173, 0.8147], ["Al", 0.4946, 0.3035, 0.444], ["O", 0.5203, 0.1665, 0.4237], ["O", 0.486, 0.6359, 0.5379], ["Ta", 0.4189, 0.2567, 0.5931], ["O", 0.6326, 0.6917, 0.2582], ["O", 0.9046, 0.907, 0.2758], ["Ta", 0.2759, 0.7154, 0.3486], ["O", 0.195, 0.3979, 0.48], ["O", 0.4549, 0.7229, 0.6292], ["O", 0.9612, 0.6562, 0.3955], ["Al", 0.555, 0.7417, 0.3042], ["O", 0.9358, 0.4543, 0.2267], ["Al", 0.2257, 0.7902, 0.5032], ["O", 0.4223, 0.3647, 0.7193], ["O", 0.8899, 0.7681, 0.7352], ["Al", 0.0606, 0.9048, 0.3016], ["Al", 0.7496, 0.0217, 0.7975], ["O", 0.5075, 0.6459, 0.7312], ["Al", 0.2404, 0.3131, 0.7136], ["O", 0.4604, 0.0001, 0.5989], ["Al", 0.5121, 0.8119, 0.5243], ["O", 0.9716, 0.7529, 0.4789], ["O", 0.9918, 0.7299, 0.286], ["O", 0.5435, 0.2615, 0.6414], ["Al", 0.8922, 0.8371, 0.6778], ["O", 0.5923, 0.4019, 0.3904], ["O", 0.9642, 0.215, 0.5803], ["O", 0.9288, 0.0182, 0.6775], ["O", 0.4708, 0.4418, 0.6122], ["O", 0.8619, 0.1478, 0.4801], ["Al", 0.4205, 0.7114, 0.6959], ["O", 0.8289, 0.1579, 0.7495], ["Al", 0.8749, 0.1502, 0.6873], ["Al", 0.3043, 0.338, 0.4926], ["O", 0.7271, 0.6376, 0.5305], ["Al", 0.8428, 0.2801, 0.4494], ["O", 0.2416, 0.4971, 0.596], ["O", 0.005, 0.3827, 0.413], ["O", 0.3062, 0.9425, 0.7537], ["O", 0.7964, 0.6783, 0.6452], ["O", 0.9812, 0.7947, 0.5764], ["O", 0.4852, 0.4455, 0.4737], ["Al", 0.9113, 0.3135, 0.3571], ["O", 0.1105, 0.6164, 0.4784], ["Al", 0.2032, 0.0116, 0.4726], ["O", 0.7161, 0.3343, 0.8218], ["Al", 0.8806, 0.7891, 0.5271], ["O", 0.3855, 0.7073, 0.298], ["Al", 0.4332, 0.5695, 0.5948], ["O", 0.7634, 0.61, 0.325], ["O", 0.9791, 0.9067, 0.3598], ["Al", 0.4892, 0.0022, 0.7441], ["Al", 0.8738, 0.5872, 0.7419], ["O", 0.6482, 0.9254, 0.5693], ["H", 0.8436, 0.5688, 0.2107], ["H", 0.0193, 0.5109, 0.246], ["H", 0.5879, 0.6298, 0.2307], ["H", 0.8656, 0.3949, 0.2505], ["H", 0.231, 0.2439, 0.8482], ["H", 0.6723, 0.4916, 0.929], ["H", 0.1088, 0.2287, 0.8149], ["H", 0.8328, 0.1944, 0.8704]]}, "definitions": "The barrier for holes is the channel's valence edge less the insulator's, and that for electrons is the insulator's conduction edge less the channel's. By our own rule, the glass's valence edge passes over one filled level for every 20 anions, which in oxides usually puts it 0.2 to 0.7 eV under the highest, and with nitrogen can put it further. Its conduction edge passes over up to as many empty levels that are spread over fewer than ten atoms.", "run_times": ["r²SCAN and HSE06 on the channel in our DFT code, 2 runs (3 to 12 atoms): 8 to 30 s each on 16 vCPUs (AMD EPYC, Intel Xeon).", "melt, quench and vibrations of the glass with PET-MAD, 6 runs (120 atoms): 1,662 to 2,682 s each on 4 vCPUs (AMD EPYC).", "r²SCAN relaxation of the glass in our DFT code, 6 runs (120 atoms): 97 to 299 s each on 16 vCPUs (AMD EPYC, Intel Xeon).", "levels of the glass in our DFT code, once with HSE06 and twice with dielectric-dependent PBE0, 6 runs (120 atoms): 149 to 371 s each on 16 vCPUs (AMD EPYC, Intel Xeon).", "melt and quench of the film with PET-MAD, 16 runs (142 atoms): 1,902 to 4,614 s each on 4 vCPUs (AMD EPYC).", "relaxation of the sheet on the film with PET-MAD and D3, 16 runs (178 atoms): 431 to 839 s each on 4 vCPUs (AMD EPYC).", "r²SCAN+rVV10 relaxation of the stack in our DFT code, 16 runs (178 atoms): 46 to 203 s each on 16 vCPUs (AMD EPYC, Intel Xeon)."]}